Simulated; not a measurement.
{"material": "amorphous Fe₆₇B₂₄Si₉", "nominal_atomic_percent": {"B": 24.0, "Fe": 67.0, "Si": 9.0}, "how_its_cells_were_made": "The learned potential PET-OMat-S 1.0 cooled 4 melts of about 100 atoms (starting temperature 2400 to 2500 K) at 66 to 69 K/ps, with its pressure corrected to DFT's, to 45% of their starting temperature, and then to 300 K in a few ps. VASP, in r²SCAN at one k-point, with collinear spin from a ferromagnetic start, then relaxed each glass's atoms and volume at 0 K. So fast a quench leaves more disorder than a real glass has, and the composition may really crystallise or unmix.", "cell": "Number 1 of 4. One cell's values scatter about the glass's.", "atoms_in_the_cell": {"B": 24, "Fe": 67, "Si": 9}, "structure": {"method": "A learned potential's quench, relaxed in r²SCAN by VASP.", "cubic_cell_side_angstrom": 10.069, "positions_angstrom": {"B": [[1.7, 3.25, 1.98], [0.94, 1.66, 2.31], [6.84, 3.92, 9.42], [0.03, 1.62, 3.97], [4.42, 8.2, 0.62], [8.75, 3.77, 6.95], [6.25, 4.89, 4.8], [0.41, 8.38, 6.42], [2.36, 5.73, 0.04], [5.9, 3.58, 7.9], [9.46, 6.28, 0.58], [7.55, 3.74, 2.34], [8.57, 7.98, 5.57], [3.2, 9.78, 0.5], [3.27, 0.26, 7.48], [7.77, 4.17, 4.05], [2.28, 9.79, 8.98], [0.86, 0.74, 9.14], [7.91, 7.02, 1.51], [1.26, 6.83, 6.78], [4.82, 2.38, 1.7], [5.93, 8.54, 9.95], [1.09, 1.15, 5.3], [7.06, 1.04, 0.06]], "Fe": [[5.03, 7.37, 8.4], [0.65, 4.67, 0.88], [5.68, 1.22, 4.84], [9.28, 1.81, 6.1], [0.43, 4.93, 6.89], [9.19, 5.69, 2.86], [4.15, 3.31, 5.27], [7.93, 5.05, 0.78], [4.54, 5.7, 3.99], [4.36, 9.66, 8.98], [6.06, 6.57, 0.46], [5.85, 3.3, 3.5], [1.75, 2.89, 6.49], [1.86, 2.73, 4.02], [5.69, 4.19, 1.2], [7.57, 2.28, 8.2], [1.14, 0.25, 7.12], [6.74, 5.75, 2.9], [8.1, 5.79, 5.44], [8.31, 7.95, 3.44], [8.87, 9.49, 7.31], [9.69, 9.69, 4.85], [10.02, 2.34, 8.21], [2.93, 5.91, 7.89], [2.57, 7.84, 9.87], [0.7, 2.33, 0.37], [8.97, 0.38, 9.72], [1.82, 0.32, 3.54], [6.69, 9.85, 8.59], [7.42, 9.23, 1.15], [5.11, 1.62, 7.31], [9.22, 6.94, 7.3], [4.4, 9.2, 4.19], [3.83, 6.22, 1.51], [5.33, 2.22, 9.7], [4.97, 9.37, 6.57], [6.83, 1.7, 1.98], [3.63, 3.82, 2.77], [2.11, 8.77, 5.23], [7.97, 1.91, 4.1], [2.48, 5.22, 5.47], [8.0, 7.6, 9.31], [3.78, 3.61, 7.67], [3.07, 8.75, 2.22], [9.56, 8.23, 1.05], [8.32, 2.72, 0.44], [0.76, 6.43, 9.02], [5.15, 0.19, 1.23], [9.58, 3.21, 2.57], [5.63, 7.94, 2.37], [9.78, 3.91, 4.88], [6.96, 3.31, 5.97], [0.31, 6.79, 4.81], [6.28, 7.44, 4.77], [9.2, 4.56, 8.96], [3.16, 1.03, 5.65], [1.35, 6.84, 1.6], [3.22, 3.8, 0.39], [2.95, 1.54, 1.46], [9.22, 0.46, 2.35], [5.24, 5.31, 6.57], [1.54, 5.0, 3.17], [7.28, 5.33, 7.87], [2.65, 1.8, 8.78], [1.19, 9.96, 0.97], [2.56, 8.27, 7.53], [6.94, 7.87, 6.99]], "Si": [[0.61, 8.52, 3.05], [7.2, 0.67, 6.38], [4.92, 5.05, 9.16], [3.95, 1.5, 3.47], [2.63, 7.02, 3.71], [6.83, 9.79, 3.44], [0.35, 8.69, 8.9], [4.1, 7.27, 5.95], [1.56, 4.04, 8.76]]}}, "density": {"method": "The volume that VASP's r²SCAN gave after the learned potential's quench.", "known_error": "Against 31 measured amorphous metals it was 3% high on average, and its root-mean-square error in a change was 9%.", "g_per_cm3": 6.92}}